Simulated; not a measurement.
{"formula": "Y2NiGa3", "space_group": "Pmm2", "property": "optical response and colour of a metal", "method": {"name": "r²SCAN", "program": "dft", "known_error": "In our tests on 21 metals, its reflectance near 633 nm missed the measured one by 4 percentage points in the median, but by 19 to 28 in copper, TiN and AuAl₂, and in an earlier test by 38 in VN."}, "notes": ["The spectrum is that of independent particles, without local fields or spin–orbit coupling. The free electrons' damping isn't calculated, but taken as 0.1 eV. The transitions between bands are smeared by 0.1 eV, and their lifetimes, which would smooth peaks and dips, are left out.", "A reflectance is a flat surface's at normal incidence, and the colour is that of its mirror reflection in daylight. They and ε are means over polarisations. The film is free-standing and has that mean ε, and the sunlight is AM1.5G. The sphere is far smaller than the wavelength, and a value for a range is a mean over photon energy.", "The lowest plasmon is taken as the first energy at which ε₁ rises through zero with an ε₂ under 2, or under 5 if that zero is sharp. The strongest peak of energy loss can lie far higher. Over 8 eV ε₁ often grazes zero, so the plasmon can be many eV wide, and another zero could have counted. Its energy hasn't been tested against measurement."], "caution": "The crystal's structure or ground state is in some doubt; see the notes after the results.", "structure": {"cell": {"a": 3.675, "b": 4.265, "c": 7.45}, "sites": [["Y", "1a", 0, 0, 0], ["Y", "1b", 0, 0.5, 0.4682], ["Ni", "1c", 0.5, 0, 0.3116], ["Ga", "1c", 0.5, 0, 0.6358], ["Ga", "1d", 0.5, 0.5, 0.1568], ["Ga", "1d", 0.5, 0.5, 0.8173]], "relaxed_in": "r²SCAN", "starting_structure": "a calculated one from the Alexandria database"}, "values": {"unscreened_plasma_energy_of_free_electrons_eV": 4.4, "least_unscreened_plasma_energy_over_polarisations_eV": 2.66, "polarisation_of_plasmon_and_onset": "along a", "lowest_plasmon_eV": 14.23, "interband_onset_eV": null, "reflectance_percent": {"450 nm": 42, "550 nm": 47, "633 nm": 60, "650 nm": 61}, "permittivity_at_633_nm": {"ε1": -7.1, "ε2": 15}, "interband_ε2": {"0.5 eV": 59, "0.75 eV": 35, "1 eV": 25, "1.25 eV": 18, "1.5 eV": 23, "2 eV": 14, "3 eV": 10, "5 eV": 11}, "plasmonic_quality_−ε1/ε2_at_633_nm": 0.47, "colour_CIELAB": {"L*": 76, "a*": 6, "b*": 8, "C*": 10}, "sunlight_absorbed_by_an_opaque_piece_percent": 42, "daylight_through_a_10_nm_film_percent": 36, "width_of_hyperbolic_range_eV": 0.0, "absorption_of_a_small_sphere_in_water_um2_per_um3": {"400 to 700 nm": 21, "700 to 1350 nm": 5.6}, "mean_interband_ε2_from_800_to_2500_nm": 29}, "ground_state": {"method": "r²SCAN", "program": "dft", "energy_above_hull_meV_per_atom": 34, "magnetic_order": "none"}, "notes_on_the_results": {"notes": ["The free electrons' plasma energy is 4.40 eV (6.2 along a, 3.5 along b and 2.7 along c). The plasmon is given for light polarised along a, where the crystal conducts best. That polarisation's ε₁ first rises through zero at 3.16 eV, but with an ε₂ of 8.1 that is too damped to count as a plasmon. The lowest zero that is sharp, or has little loss, is the plasmon at 14.23 eV.", "Up to 8 eV, the mean ε₂ of the transitions between bands has a local peak of 25 at 1.6 eV. For light polarised along a, the ε₂ of the transitions between bands is already over 1 at 0.3 eV, the lowest energy that is looked at, so no onset is given. A clear window, in which it stays under 1 just above the plasmon, is looked for only where the plasmon lies under 5 eV.", "At 633 nm, depending on the polarisation, it reflects 62% along a, 61% along b and 59% along c, a contrast of 3 points.", "The absorption of a small sphere of it in water has no strong, clear peak between 0.5 and 5 eV, but rises to 52 μm² per μm³ by 5 eV. The sphere's plasmon needs ε₁ near −3.5 and a small ε₂.", "From 2.20 eV to 3.16 eV, ε₁ is negative for one polarisation and positive for another, and that is the widest of several such stretches. But to count as hyperbolic it has to be larger in size than ε₂ in both, and no such range is 0.05 eV wide. Within that stretch it comes nearest at 2.59 eV, where ε is −3.0 + 8.2i along a, −0.89 + 12i along b and 4.2 + 11i along c.", "The remaining notes are on the crystal's structure and ground state.", "The crystal lies 34 meV per atom above another structure of this formula, one built by analogy with a form of Lu₂CoGa₃, in space group P6_3/mmc."]}, "run_times": {"this_property": ["r²SCAN single point with independent-particle optics (6 atoms, 500 k-points, 92 bands, k·p interpolation between the k-points): 1.8 min on 4 vCPUs (Intel Xeon)."]}}